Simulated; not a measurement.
{"formula": "SrTa2O6", "space_group": "Pnma", "property": "relaxed structure and ground state", "method": {"name": "PBE+D3", "program": "dft", "in_general": "The crystal is relaxed with density functional theory in a plane-wave PAW code, using PBE+D3, with spin. That is PBE, a GGA functional, with the D3(BJ) correction for dispersion forces. DFT starts from a learned potential's guess (PET-MAD or PET-OMat) where that lies near the starting structure, and from the starting structure too where the guess goes far. A few collinear magnetic orders are tried wherever a moment survives, and the relaxation keeps the starting symmetry unless such an order lowers it. All this is at 0 K, for perfectly ordered crystals, without zero-point energy, spin–orbit coupling or a Hubbard U."}, "structure": {"cell": {"a": 11.079, "b": 7.653, "c": 5.623}, "sites": [["Sr", "4c", 0.0393, 0.25, 0.0389], ["Ta", "8d", 0.1425, 0.5045, 0.5357], ["O", "4c", 0.1467, 0.25, 0.4678], ["O", "4c", 0.3706, 0.25, 0.1421], ["O", "8d", 0.0246, 0.535, 0.2804], ["O", "8d", 0.213, 0.0505, 0.8607]], "relaxed_in": "PBE+D3", "starting_structure": "a measured one from the Crystallography Open Database", "before_relaxation": {"space_group": "Pnma", "cell": {"a": 11.013, "b": 7.632, "c": 5.621}, "sites": [["Sr", "4c", 0.0387, 0.25, 0.0377], ["Ta", "8d", 0.1426, 0.5042, 0.5362], ["O", "4c", 0.143, 0.25, 0.469], ["O", "4c", 0.371, 0.25, 0.141], ["O", "8d", 0.025, 0.533, 0.28], ["O", "8d", 0.215, 0.049, 0.859]]}}, "values": {"volume_Å3_per_atom": 13.24, "density_g_per_cm3": 7.6, "formation_energy_eV_per_atom": -3.059, "band_gap_eV": 3.4, "least_direct_gap_eV": 3.4, "magnetic_order": "none"}, "measured": ["Measured at an unlisted temperature: a = 11.013 Å, b = 7.632 Å and c = 5.621 Å (Zhurnal Neorganicheskoi Khimii 38, 1071, 1993; COD 1534928). The relaxed volume is 0.9% larger. In the measured cell, the relaxed fractional coordinates put every atom within 0.05 Å of its measured place."], "notes_on_the_results": {"notes": ["Relaxed SrTa₂O₆: space group Pnma, 36 atoms in the primitive cell, 13.24 Å³ per atom, 7.60 g/cm³", "Neighbours: Sr has 8 O at 2.54 to 2.69 Å [1 more O at 3.42 Å]. Ta has 6 O at 1.91 to 2.14 Å [TaO₆ octahedron, uneven bonds, angles 78 to 100°]. O1 has 2 Ta at 1.99 Å (158° apart) and 1 Sr at 2.69 Å. O2 has 2 Ta at 1.98 Å (144° apart) and 1 Sr at 2.59 Å. O3 has 2 Ta at 1.96 and 2.14 Å (102° apart) and 2 Sr at 2.54 and 2.57 Å. O4 has 2 Ta at 1.91 and 2.03 Å (138° apart) and 1 Sr at 2.65 Å. The shortest Ta–Ta distance is 3.18 Å, Sr–Ta 3.59 Å and Sr–Sr 3.95 Å.", "Formation energy: −3.059 eV per atom, from fcc Sr (space group Fm-3m), bcc Ta (space group Im-3m) and O₂ molecules.", "Magnetism: no moments survive from a start with parallel spins.", "Band gap (PBE+D3): 3.40 eV, direct, at Γ."]}, "run_times": {"this_calculation": ["The learned potential PET-MAD, first guess at the structure, which DFT may not use (36 atoms): 10 s on 4 vCPUs (AMD EPYC).", "PBE+D3 single point, 2 runs (36 atoms): 39 s (90 k-points) and 47 s (24 k-points, spin-polarised) on 4 vCPUs (AMD EPYC).", "PBE+D3 relaxation (36 atoms, 24 k-points, 6 steps): 10 s on 16 vCPUs (AMD EPYC).", "PBE+D3 single point with band energies (36 atoms, 24 k-points, bands at 58 k-points): 12 s on 16 vCPUs (AMD EPYC).", "PBE+D3 single point with band energies (36 atoms, 24 k-points, bands at 4 k-points): 20 s on 4 vCPUs (AMD EPYC).", "s-dftd3, D3 dispersion energies at several volumes (36 atoms): 1 s on 4 vCPUs (Intel Xeon).", "Together these used 14 vCPU-minutes."]}}